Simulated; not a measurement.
{"formula": "PdSi64", "space_group": "R-3m", "property": "elastic stiffness", "method": {"name": "r²SCAN, from the stresses under strains of about 1% with the atoms relaxed, at 0 K", "program": "dft", "known_error": "In our tests of r²SCAN on semiconductors and insulators without moments, the bulk modulus was typically 6% from the measured one (167 crystals), and the shear modulus 4%, mostly too high (57)."}, "notes": ["The constants are the independent ones, in Voigt's notation, with x along a and y in the plane of a and b.", "The first three moduli are a polycrystal's, as Hill's means of Reuss's and Voigt's bounds, and they give the sound speeds and the Debye temperature. The hydrostatic bulk modulus is a single crystal's, in the limit of zero pressure. The minimum conductivity is Cahill's estimate of what vibrations alone would carry in the same solid fully disordered, at high temperature, and isn't the crystal's.", "An elastically stable crystal can still have unstable vibrations.", "The remaining notes are on the crystal's structure and ground state.", "In an intermetallic compound, boride, carbide or silicide of a transition metal, the gap in r²SCAN can be too wide as well as too narrow."], "values": {"bulk_modulus_GPa": 96.9, "shear_modulus_GPa": 67.0, "young_modulus_GPa": 163, "poisson_ratio": 0.22, "elastically_stable": true, "elastic_constants_GPa": {"C11": 196, "C12": 54.3, "C13": 42.4, "C33": 202, "C44": 60.0, "C14": -11.9}, "density_g_per_cm3": 2.42, "hydrostatic_bulk_modulus_GPa": 96.9, "bulk_modulus_bounds_GPa": [96.9, 96.9], "shear_modulus_bounds_GPa": [65.6, 68.4], "universal_anisotropy_index": 0.21, "bulk_over_shear_modulus": 1.45, "young_moduli_along_x_y_z_GPa": [172, 172, 188], "linear_compressibilities_along_x_y_z_per_TPa": [3.4, 3.4, 3.52], "longitudinal_sound_speed_km_per_s": 8.76, "transverse_sound_speed_km_per_s": 5.26, "mean_sound_speed_km_per_s": 5.82, "debye_temperature_K": 637, "minimum_lattice_thermal_conductivity_W_per_m_K": 1.5}, "structure": {"cell": {"a": 15.459, "c": 18.898}, "sites": [["Pd", "3a", 0, 0, 0], ["Si", "6c", 0, 0, 0.1846], ["Si", "6c", 0, 0, 0.3102], ["Si", "18h", 0.0829, 0.9171, 0.3534], ["Si", "18h", 0.0829, 0.9171, 0.4784], ["Si", "18h", 0.0845, 0.9155, 0.8539], ["Si", "18h", 0.0882, 0.9118, 0.9784], ["Si", "18h", 0.1646, 0.8354, 0.6431], ["Si", "18h", 0.1665, 0.8335, 0.5186], ["Si", "36i", 0.0004, 0.25, 0.3131], ["Si", "36i", 0.0003, 0.2505, 0.8117]], "relaxed_in": "r²SCAN", "starting_structure": "a calculated one from the Open Quantum Materials Database"}, "ground_state": {"method": "r²SCAN", "program": "dft", "energy_above_hull_meV_per_atom": 29, "magnetic_order": "none"}, "run_times": {"this_property": ["r²SCAN relaxation in a fixed cell for the elastic constants, 4 runs (65 atoms, 54 k-points): from 55 s to 2.9 min (both of those: 4 steps) on 16 vCPUs, summing to 8.0 min."]}}